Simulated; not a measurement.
{"formula": "SrBeTh2N4", "space_group": "Cmcm", "property": "electric field gradients and quadrupole couplings", "method": {"name": "r²SCAN", "program": "dft", "known_error": "In our tests on 74 crystals, 83 quadrupole couplings of various elements lay typically 10% from the measured ones, and within 25% four times in five, though small ones can be far off."}, "notes": ["The gradients are for atoms at rest. Vzz is the tensor's principal value of largest size. A coupling is the size of eQVzz/h, for the isotope's tabulated quadrupole moment Q (Stone, IAEA, INDC(NDS)-0833, 2021). A site's number counts its element's sites in the structure's order.", "Spin–orbit coupling is left out, which can move the gradients at and beside Th. In our tests it moved some heavy elements' by next to nothing, and Bi's in Bi₂Se₃ by over half.", "We haven't compared a gradient at Th with measurement, so the known error doesn't cover it.", "The remaining notes are on the crystal's structure and ground state.", "The gap in r²SCAN is typically 20 to 30% too narrow, by our tests.", "With spin–orbit coupling a gap in r²SCAN is usually too narrow, so it needn't be nearer the real one than the gap without."], "caution": "Some of these results are doubtful; see the notes after them.", "structure": {"cell": {"a": 3.695, "b": 12.081, "c": 11.551}, "sites": [["Sr", "4c", 0, 0.0894, 0.25], ["Be", "4c", 0, 0.8015, 0.25], ["Th", "8f", 0, 0.3683, 0.0596], ["N", "4a", 0, 0, 0], ["N", "4c", 0, 0.424, 0.25], ["N", "8f", 0, 0.2542, 0.6214]], "relaxed_in": "r²SCAN", "starting_structure": "a calculated one from the Alexandria database"}, "values": {"sites": {"Sr": {"Vzz_1e21_V_per_m2": -3.05, "asymmetry": 0.37, "isotope": "87Sr", "quadrupole_coupling_size_MHz": 22.5, "highest_NQR_line_MHz": 3.71}, "Be": {"Vzz_1e21_V_per_m2": -1.11, "asymmetry": 0.23, "isotope": "9Be", "quadrupole_coupling_size_MHz": 1.42, "highest_NQR_line_MHz": 0.717}, "Th": {"Vzz_1e21_V_per_m2": 22.0, "asymmetry": 0.09, "isotope": "229Th", "quadrupole_coupling_size_MHz": 1653, "highest_NQR_line_MHz": 495}, "N1": {"Vzz_1e21_V_per_m2": 3.92, "asymmetry": 0.28, "Vzz_axis": "at 90° to its shortest bond (to Th)", "isotope": "14N", "quadrupole_coupling_size_MHz": 1.94, "highest_NQR_line_MHz": 1.59}, "N2": {"Vzz_1e21_V_per_m2": -5.96, "asymmetry": 0.21, "Vzz_axis": "along c", "isotope": "14N", "quadrupole_coupling_size_MHz": 2.94, "highest_NQR_line_MHz": 2.36}, "N3": {"Vzz_1e21_V_per_m2": 1.01, "asymmetry": 0.83, "Vzz_axis": "at 80° to its shortest bond (to Be)", "isotope": "14N", "quadrupole_coupling_size_MHz": 0.498, "highest_NQR_line_MHz": 0.478}}}, "ground_state": {"method": "r²SCAN", "program": "dft", "energy_above_hull_meV_per_atom": 56, "magnetic_order": "none"}, "notes_on_the_results": {"notes": ["By Löwdin's projections, N1's p orbital along the axis of Vzz holds 1.33 electrons, and the two across it 1.41 each on average; N2's p orbital along the axis of Vzz holds 1.45 electrons, and the two across it 1.32 each on average; N3's p orbital along the axis of Vzz holds 1.38 electrons, and the two across it 1.41 each on average. These counts move charge from anions to cations, so they compare only between sites with like neighbours, and to about 0.03 electron. In our tests an imbalance of under 0.2 electron followed the gradient poorly.", "Where the asymmetry is near 1, Vzz's sign and axis say little."]}, "run_times": {"this_property": ["r²SCAN single point with electric field gradients (16 atoms, 180 k-points): 31 s on 4 vCPUs (Intel Xeon).", "r²SCAN single point (16 atoms, 180 k-points): 47 s on 4 vCPUs (Intel Xeon).", "Together these used 5.2 vCPU-minutes."]}}